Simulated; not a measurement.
{"formula": "GdBiO4", "space_group": "C2/c", "property": "lattice thermal conductivity", "of": {"temperature_K": 300}, "method": {"name": "the phonons' Boltzmann equation with three-phonon, four-phonon and isotope scattering but none by spins, and wave-like tunnelling between branches, on forces from r²SCAN", "program": "The DFT code, phono3py 4.13 and FourPhonon 1.3, with our own scripts for the force constants", "known_error": "In our test of r²SCAN near 300 K on 44 crystals that are bonded in three dimensions, it lay typically 13% above single crystals' measured values and 50% above polycrystals', and one in ten was off by a factor of 2. None of those was a metal or a magnet, or held hydrogen."}, "notes": ["The crystal is taken as perfectly ordered, and any mixing of its elements on one kind of site, as in a solid solution, would usually lower the conductivity, and greatly if their masses differ widely.", "The conductivity is a mean over directions, for the perfect lattice as it is at 0 K, whether or not that survives to this temperature.", "The force constants were fitted to the forces in 118 randomly displaced supercells, with Born charges found by perturbation theory with PBEsol, on the crystal as relaxed in that.", "The forces are those of the antiferromagnetic state that was calculated, at 0 K. Heat that the spins carry is left out, and so is their scattering of phonons. That scattering would lower the lattice's part, above all where the spins are disordered. In our test at 300 K, MnF₂, MnO and MnTe, and NiO and Fe₂O₃ with a U, came out at 0.7 to 1.4 times their measured conductivities, but Cr₂O₃ at 3.4 times.", "The strongest bonds set the cubic forces' share, which says little of a loosely held atom.", "The carriers' medians are weighted by the heat that each mode carries, and that of the free path needn't be the product of the other two. These medians follow whichever modes still carry the heat, so more scattering can raise them.", "Branches are counted from the lowest at each wavevector.", "The phonons' mesh has 770 wavevectors, and a listed mode's share of the heat is that of all its equivalent wavevectors together. The modes nearest Γ also stand for the longer waves that the mesh misses, so their shares, and those of the lowest frequencies, depend on the mesh.", "Tunnelling between branches is in the conductivity, and is left out of the shares of the heat and of the medians.", "The grains' walls are taken to scatter every phonon. The values by axis within one grain have the bulk crystal's tunnelling.", "An element's sites are numbered in the order in which the structure lists them.", "The heat capacity and the diffusivity too are the vibrations' alone.", "Wavevectors q are in the reciprocal axes of the conventional cell. After ≡ comes the shortest equivalent one.", "The vibrations are calculated without spin–orbit coupling, which can shift them with such heavy atoms.", "The remaining notes are on the crystal's structure and ground state.", "The gap in r²SCAN is typically 20 to 30% too narrow, by our tests.", "r²SCAN can choose the wrong magnetic order, or give one to a crystal that really has none."], "structure": {"cell": {"a": 7.266, "b": 11.217, "c": 5.268, "beta": 130.63}, "sites": [["Gd", "4e", 0, 0.1359, 0.25], ["Bi", "4e", 0, 0.6015, 0.25], ["O", "8f", 0.1711, 0.2831, 0.6674], ["O", "8f", 0.2429, 0.4719, 0.2311]], "relaxed_in": "r²SCAN", "starting_structure": "a guess, made by putting other elements into another crystal's structure, and relaxing or resizing it with learned potentials"}, "values": {"conductivity_W_per_m_K": 4.5, "conductivity_by_axis_W_per_m_K": {"a": 5.6, "b": 3.6, "c": 5.0}, "principal_conductivities_W_per_m_K": [3.6, 4.2, 5.6], "isotopically_pure_conductivity_W_per_m_K": 4.5, "conductivity_in_100_nm_grains_W_per_m_K": 3.1, "conductivity_by_axis_within_one_100_nm_grain_W_per_m_K": {"a": 3.9, "b": 2.4, "c": 3.6}, "frequency_below_which_heat_is_carried_in_100_nm_grains_cm-1": {"50%": 71, "90%": 296}, "percent_of_heat_by_the_lowest_three_branches_in_100_nm_grains": 59, "lattice_thermal_diffusivity_mm2_per_s": 1.8, "isochoric_heat_capacity_MJ_per_m3_K": 2.46, "heat_carriers": {"median_free_path_nm": 27, "median_speed_km_per_s": 2.4, "median_lifetime_ps": 10, "percent_of_heat_capacity_that_carries_half_the_heat": 0.85}, "frequency_below_which_heat_is_carried_cm-1": {"50%": 55, "90%": 223}, "percent_of_heat_by_frequency_cm-1": {"0 to 50": 45, "50 to 100": 28, "100 to 150": 12, "150 to 200": 4, "200 to 250": 2, "250 to 300": 2, "300 to 350": 1, "350 to 400": 1, "over 400": 4}, "percent_of_heat_by_branch": {"1": 16, "2": 30, "3": 26, "4": 3, "5": 3, "6": 3, "7 to 36": 21}, "modes_that_carry_the_most_heat": [{"branch": 3, "at": "q = (0, 1/5, 0)", "equivalent_wavevectors": 2, "frequency_cm-1": 28, "speed_km_per_s": 4.7, "lifetime_ps": 71, "percent_of_heat": 3.8}, {"branch": 2, "at": "q = (1/7, 0, −1/11)", "equivalent_wavevectors": 2, "frequency_cm-1": 21, "speed_km_per_s": 3.0, "lifetime_ps": 110, "percent_of_heat": 3.0}, {"branch": 3, "at": "q = (1/7, 0, 0)", "equivalent_wavevectors": 2, "frequency_cm-1": 46, "speed_km_per_s": 5.2, "lifetime_ps": 33, "percent_of_heat": 2.7}, {"branch": 2, "at": "q = (1/7, 1/5, −1/11)", "equivalent_wavevectors": 4, "frequency_cm-1": 26, "speed_km_per_s": 2.8, "lifetime_ps": 69, "percent_of_heat": 2.6}, {"branch": 2, "at": "q = (1/7, 1/5, 0)", "equivalent_wavevectors": 4, "frequency_cm-1": 30, "speed_km_per_s": 2.9, "lifetime_ps": 51, "percent_of_heat": 2.1}, {"branch": 3, "at": "q = (1/7, 0, −1/11)", "equivalent_wavevectors": 2, "frequency_cm-1": 37, "speed_km_per_s": 5.3, "lifetime_ps": 26, "percent_of_heat": 2.1}, {"branch": 3, "at": "q = (0, 0, 1/11)", "equivalent_wavevectors": 2, "frequency_cm-1": 37, "speed_km_per_s": 4.8, "lifetime_ps": 27, "percent_of_heat": 2.0}, {"branch": 2, "at": "q = (0, 1/5, 1/11)", "equivalent_wavevectors": 4, "frequency_cm-1": 27, "speed_km_per_s": 2.6, "lifetime_ps": 55, "percent_of_heat": 2.0}], "heat_capacity_weighted_anharmonic_linewidth_percent_of_frequency": 2.5, "cubic_forces_at_classical_thermal_displacements_percent_of_harmonic": 16, "four_phonon_percent_of_heat_carrying_phonons_scattering": 5, "tunnelling_percent_of_conductivity": 7}, "ground_state": {"method": "r²SCAN", "program": "dft", "energy_above_hull_meV_per_atom": 6, "magnetic_order": "antiferromagnetic"}, "notes_on_the_results": {"notes": ["The direction of the lowest principal value lies along b.", "The conductivity would be 5% higher without four-phonon scattering, and unchanged in the relaxation-time approximation.", "Our own correction for the longest sound waves, which phono3py's mesh samples poorly, gives 13% of the conductivity.", "Tunnelling isn't calculated again for the mean values without four-phonon scattering, with one isotope of each element and in grains, but is held at 0.32 W/(m K).", "By the fitted force constants, the lowest optical mode at Γ is 93 cm⁻¹, moving the atoms mostly along b, with 58% of its kinetic energy on Bi and 32% on Gd; and the lowest mode of the waves that double the cell, at the zone-boundary point q = (1, 0, 0) ≡ (0, 1, 0), is 52 cm⁻¹, moving the atoms mostly along a, with 50% of its kinetic energy on Bi, 40% on Gd and 10% on O (10% on O1).", "A separate calculation of its harmonic spectrum, by frozen waves, found no imaginary mode at its own wavevectors.", "The remaining notes are on the crystal's structure and ground state.", "The crystal lies 6 meV per atom above another structure of this formula, one built by analogy with a form of PrBiO₄, in space group P2_1/c."]}, "run_times": {"this_property": ["Drawing of randomly displaced supercells: 2 s on 4 vCPUs (Intel Xeon).", "r²SCAN single point, 122 runs (spin-polarised): from 14 s (48 atoms, 2×2×2 k-mesh) to 2.4 min (60 atoms, 12 k-points) on 16 vCPUs, summing to 60 min.", "PBEsol single point, 3 runs (12 atoms, spin-polarised): from 17 s (60 k-points) to 50 s (256 k-points) on 4 vCPUs (AMD EPYC), summing to 1.8 min.", "PBEsol relaxation (12 atoms, 128 k-points, spin-polarised, 7 steps): 18 s on 16 vCPUs (AMD EPYC).", "PBEsol single point with band energies (12 atoms, 224 k-points, bands at 215 k-points, spin-polarised): 30 s on 16 vCPUs (AMD EPYC).", "PBEsol single point with band energies (12 atoms, 224 k-points, bands at 10 k-points, spin-polarised): 41 s on 4 vCPUs (AMD EPYC).", "PBEsol DFPT permittivity and Born charges with their ground state (12 atoms, 224 k-points, 256-point k-mesh for the field's response in a reduced basis, 1,600-point k-mesh for the sum of the electric susceptibility, spin-polarised): 5.8 min on 16 vCPUs (AMD EPYC).", "phono3py and FourPhonon, phonon Boltzmann transport with three-phonon scattering and randomly sampled four-phonon processes, after a fit of force constants to given forces (12 atoms, 770 three-phonon q-points): 7.4 min on 16 vCPUs (AMD EPYC).", "Together these used 20 vCPU-hours."]}}